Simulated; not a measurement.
{"fragment": "AlCl3", "formula": "AlCl3", "covered_by": "Br*, 10 in the cell, or 7.2 a nm²", "face": "Al₃Ta(110)", "about": "Part of a network of reactions for the thermal atomic layer deposition of Al3Ta on itself. The slab was cut from the crystal at rev-vdW-DF2's lattice (a = 3.846, c = 8.550 Å), and is 8.1 Å thick, with its lowest 57% of atoms held and Al outermost. In rev-vdW-DF2 it had the lowest surface energy of 23 endings of 9 low-index faces that aren't polar, each in its smallest cell, at chemical potentials midway between those of the film's equilibria with its two neighbouring solids. In rev-vdW-DF2's tests of this slab with Cl, CO and an adatom, a finer k-mesh than the energies' moved an energy of adsorption by up to 0.01 eV (0.7%), a wider cell (where the site was the same) by 0.01 eV (0.6%), and more held layers by 0.04 eV (2.3%), where the percentages are of those energies' mean size.", "method": "Plane-wave PAW DFT in our DFT code. rev-vdW-DF2 made the structures and vibrations, from starts that learned potentials proposed, and r²SCAN+rVV10, optB88-vdW and RPBE are single points on those structures. optB88-vdW is close kin to rev-vdW-DF2, so their agreement shows little. RPBE has no dispersion, so it binds large fragments too weakly, to the slab and to each other. A star marks what is adsorbed. Energies are electronic, with no zero-point energy unless they say so. PET-MAD ran with D3 dispersion. The slab is Al66Ta18, with its lowest 48 atoms held, in a cell of 1.40 nm² by 27.5 Å, with a dipole correction. Its k-mesh is 2×2 shifted for structures and 3×3 for energies, which are extrapolated from a Gaussian smearing of 0.2 eV. Each energy had a search for lower electronic states. rev-vdW-DF2's also tested for a magnet, and the other methods have spin only where it found one. In a bond or a structure the slab's atoms are marked (s) and the layer's (l), and z is from the slab's highest atom under the layer alone. Atoms count as bonded within 1.22 times the sum of their covalent radii plus 0.1 Å, and hollows of different stacking aren't told apart. Wavenumbers are with the slab held still, so by the reduced mass the stretch of a bond to one of its atoms is too low, by up to about half where that atom is much the lighter. The layer is held still too, so the stretch of a heavy atom's bond to one of its light atoms can be several times too low. The layer's copies are spectators, and whatever the equation names is added to them. Every structure has that same count, which stay whole on the slab but are arranged anew, and its energy is taken against the layer alone, as its own search arranged it, which needn't be the lowest way. What is added can squeeze the spectators into the rest of a small cell, which can cost more than on a wide face at this coverage. Only a metal atom that is added, bare or in a complex, may bond to spectators, and not if one of its ligands is their like. Any other bond to one counts as another species, and so as another step. Whether such a layer would form, or last at a process's temperature, isn't tested here.", "the_layer_alone_in_rev-vdW-DF2": {"copies_by_their_bonds": {"Br to 2 Al": 8, "Br to 2 Al and 1 Ta": 1, "Br to 1 Al": 1}, "it_rebuilds_the_face": "It moves atoms of the slab by up to about 1.6 Å."}, "known_errors": ["Against 9 binding energies of H, O and small molecules on Ru, Rh and Ir, derived from measurements, the mean absolute error was 0.33 eV (29% of the mean size) in rev-vdW-DF2, 0.49 (43%) in r²SCAN+rVV10, 0.33 (29%) in optB88-vdW and 0.29 (25%) in RPBE. In rev-vdW-DF2, all of them were too strong. RPBE's error is mostly that of NH₃ and two alkanes, which it binds too weakly or not at all. In rev-vdW-DF2, 7 differences between them of over 0.2 eV (0.61 on average) were 25% off, and 100% had the right sign. So rev-vdW-DF2 missed our pass mark (0.2 eV and 25%, with differences under 50% off and 85% right in sign). Trends between faces are barely tested. No measured case had a halogen, a precursor or a large ligand, or was on Mo or a compound.", "In all 26 whole reactions that were checked against tabulated enthalpies (of metal halides, carbonyls and RuO₄), all four methods put the way from the gaseous precursor to the film too far uphill, by a mean 1.6 to 1.9 eV a molecule (47% to 57% of the mean size). Their spread doesn't show this error, and how it's shared among the steps is unknown.", "That check is of clean faces. Among spectators only two values were checked, water's binding among O on Ru and CO's barrier to burning among O on Rh (with 0.44 of a layer, against the measured 0.5), and the mean absolute error was 0.18 eV (20% of the mean size) in rev-vdW-DF2, 0.33 (37%) in r²SCAN+rVV10, 0.18 (21%) in optB88-vdW and 0.27 (30%) in RPBE. These are too few for a pass.", "A lower arrangement may exist. A fragment that is no step's reactant has seldom had such a start.", "Of 161 random states and tops on covered faces, a search twice as long from another seed found one lower by over 0.1 eV for 29 (18%), by 1.12 eV at most, and only a higher one for 25. It found one for 1 of the 2 that had none.", "In 14 random cases with no spin in the narrower cells, VASP's r²SCAN+rVV10 gave the saddles' heights over their two ends within 0.008 eV of this program's on average (1.0% of their mean size), and 0.04 eV at worst."], "search": "The learned potential PET-MAD relaxed 112 starts, and then 144 changes to the lowest. The starts brought the free molecule down onto the layer or into a hole in it, or took its poses from the clean face, so a lower form may lie behind a barrier. Some were set aside, as one of the slab's atoms left its site (13 starts); a spectator rose out of contact with the slab (8 starts). Another learned potential relaxed the lowest again. DFT relaxed 5 of the proposed structures.", "reaction": "AlCl3(g) → AlCl3*", "its_energy_eV": {"covered": {"rev-vdW-DF2": -0.99, "r²SCAN+rVV10": -1.23, "optB88-vdW": -1.12, "RPBE": 0.1, "range": "1.33 eV, 155% of their mean size (0.24 eV without RPBE)", "signs": "differ, but only by RPBE's"}, "clean": {"rev-vdW-DF2": -2.32, "r²SCAN+rVV10": -2.44, "optB88-vdW": -2.3, "RPBE": -1.45}}, "rise_from_the_clean_face_eV": {"rev-vdW-DF2": 1.32, "r²SCAN+rVV10": 1.2, "optB88-vdW": 1.18, "RPBE": 1.56, "range": "0.38 eV, 29% of their mean size (0.14 eV without RPBE)", "signs": "agree"}, "entrance": "PET-MAD pressed the molecule through the layer onto the slab and lifted it off in several ways, and DFT relaxed only the highest point of the lowest one or two, with the height of its centre held and springs that keep its bonds from stretching far, which can raise it. A point whose layer then moved by over 0.8 Å is passed over, so the easiest way in may be lower. It lay 4.5 Å from the slab, and at 0.18 eV against the free molecule in rev-vdW-DF2. It was still 1.1 Å above the layer there, so that energy probably comes from bending the molecule or rearranging the layer, which weren't told apart. It may be a real cost of getting ready to bind, or may be the search's.", "in_rev-vdW-DF2": {"bonded": "Cl to 1 Al; Al to a spectator's Br", "bonded_on_the_clean_face": "Al to 4 Al and 1 Ta; Cl to 1 Al (×2)", "bonds_to_the_slab_Å": {"Cl2–Al(s)": [2.51]}, "own_bonds_Å": {"Al1–Cl2": 2.23, "Al1–Cl3": 2.1, "Al1–Cl4": 2.09}, "bader_charge_e": -0.07, "bader_charges_e": {"Al1": 2.36, "Cl2": -0.85, "Cl3": -0.78, "Cl4": -0.79}, "work_function_eV": {"the_layer_alone": 5.25, "with_it": 5.62}, "wavenumbers_cm-1": "41 46 55 80 92 130 137 163 245 345 478 577", "to_the_nearest_spectators_Å": ["Al1–Br(l) 2.45", "Cl4–Br(l) 3.58", "Cl2–Br(l) 3.61"], "structure_Å": "Al1 0.00 0.00 3.23; Cl2 -0.39 1.33 1.49; Cl3 1.46 0.82 4.48; Cl4 -1.80 -0.68 4.06; Al(s) 0.16 0.69 -0.88; Br(l) 1.06 -1.88 2.07; Br(l) -4.62 -1.43 1.98; Br(l) 0.15 4.90 1.57"}, "notes": ["AlCl3* is bound differently on the clean face (Al to 4 Al and 1 Ta; Cl to 1 Al (×2)), so the two faces' values are of unlike states."], "notes_on_the_results": {"doubts": ["AlCl3*, with the layer, moves an atom of the slab by about 1.86 Å, so it doesn't simply lie on the face as that was cut."]}, "run_times": ["a search for a fragment's layers with the learned potential PET-MAD (100 atoms): 2,437 s on 16 vCPUs (AMD EPYC).", "anneals by molecular dynamics, and relaxations with a learned potential, and not DFT (94 atoms): 85 s on one shared H100.", "relaxations with a learned potential, and not DFT, 2 runs (94 to 98 atoms): 1 s each on one shared H100.", "rev-vdW-DF2 relaxation of a slab in our DFT code, 10 runs (94 to 98 atoms): 61 to 187 s each on 16 vCPUs (AMD EPYC, Intel Xeon).", "rev-vdW-DF2 single point on a slab in our DFT code, with a search for lower electronic states, 5 runs (94 to 98 atoms): 32 to 714 s each on 16 vCPUs (AMD EPYC, Intel Xeon).", "a search for a fragment's poses with the learned potential PET-MAD (88 atoms): 585 s on 16 vCPUs (Intel Xeon).", "a search for a fragment's poses among spectators with the learned potential PET-MAD (98 atoms): 2,238 s on 16 vCPUs (Intel Xeon).", "r²SCAN+rVV10 single point on a slab in our DFT code, with a search for lower electronic states, 3 runs (94 to 98 atoms): 236 to 376 s each on 16 vCPUs (Intel Xeon).", "optB88-vdW single point on a slab in our DFT code, with a search for lower electronic states, 3 runs (94 to 98 atoms): 83 to 194 s each on 16 vCPUs (Intel Xeon).", "RPBE single point on a slab in our DFT code, with a search for lower electronic states, 3 runs (94 to 98 atoms): 56 to 101 s each on 16 vCPUs (Intel Xeon).", "rev-vdW-DF2 force constants of an adsorbate by finite differences in our DFT code (98 atoms): 604 s on 16 vCPUs (Intel Xeon).", "rev-vdW-DF2 relaxation with a molecule's height held in our DFT code, with the learned potential PET-MAD choosing the steps (98 atoms): 92 s on 16 vCPUs (AMD EPYC)."]}